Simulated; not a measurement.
{"formula": "AgI", "space_group": "P6_3mc", "property": "the elastic constants, and the bulk, shear and Young's moduli", "method": {"name": "small strains, starting from the crystal as relaxed in BLYP", "program": "our DFT code", "run_in": "BLYP", "as_run": ["Our DFT code strained the relaxed crystal, in BLYP."], "in_general": "The cell is strained slightly along each independent direction, its atoms are relaxed, and the elastic constants are read from the stresses, in the ground state's own method and magnetic order. The moduli are Hill's means for a dense polycrystal at 0 K. They say how a perfect crystal gives at first, and nothing of when it yields or breaks. Our DFT code, VASP or ABINIT gives the forces and stresses, and our own scripts fit the constants to them. Outside our DFT code they also relax the atoms, and they correct VASP's stress for its cutoff."}, "notes": ["Our DFT code strained the relaxed crystal, in BLYP."], "structure": {"cell": {"a": 4.816, "c": 7.894}, "sites": [["Ag", "2b", "1/3", "2/3", 0], ["I", "2b", "1/3", "2/3", 0.3742]], "relaxed_in": "BLYP", "starting_structure": "a measured one from the Crystallography Open Database"}, "values": {"bulk_modulus_in_GPa": 21, "shear_modulus_in_GPa": 6, "Young's_modulus_in_GPa": 17}, "notes_on_the_results": {"notes": ["Elastic constants in GPa (atoms relaxed under strains of about 1%, x along a and y in the plane of a and b): C₁₁ = 29.1, C₁₂ = 17.5, C₁₃ = 14.5, C₃₃ = 33.6, C₄₄ = 5.3.", "A polycrystal, by Hill's mean: bulk modulus 20.5 GPa, shear modulus 6.2 GPa, Young's modulus 16.8 GPa, Poisson's ratio 0.36."]}, "run_times": {"this_calculation": ["Our DFT code, BLYP relaxation in a fixed cell for the elastic constants, 5 runs (4 atoms, 144 k-points): from 3 s (1 step) to 37 s (3 steps) on 4 vCPUs, summing to 80 s."]}}